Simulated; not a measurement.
{"formula": "Cs2PtBr6", "space_group": "Fm-3m", "property": "lattice thermal conductivity", "of": {"temperature_K": 600}, "method": {"name": "the phonons' Boltzmann equation with three-phonon, four-phonon and isotope scattering, and wave-like tunnelling between branches, on forces from r²SCAN+rVV10", "program": "The DFT code, phono3py 4.13 and FourPhonon 1.3, with our own scripts for the force constants", "known_error": "In our tests near 300 K, some in PBEsol, crystals that were too anharmonic for this method or had imaginary modes came out at 0.3 to 4 times the measured value."}, "notes": ["The crystal is taken as perfectly ordered, and any mixing of its elements on one kind of site, as in a solid solution, would usually lower the conductivity, and greatly if their masses differ widely.", "Wavevectors q are in the reciprocal axes of the conventional cell.", "The values leave out spin–orbit coupling.", "The remaining notes are on the crystal's structure and ground state.", "In our tests on compounds of Rh, Ir, Pd, Pt or Au with oxygen or a halogen, the gap in r²SCAN+rVV10 was typically 30 to 50% narrower than HSE06's, which may itself be too wide."], "caution": "Some of these results are doubtful; see the notes after them.", "structure": {"cell": {"a": 10.586}, "sites": [["Cs", "8c", 0.25, 0.25, 0.25], ["Pt", "4a", 0, 0, 0], ["Br", "24e", 0.2353, 0, 0]], "relaxed_in": "r²SCAN+rVV10", "starting_structure": "a calculated one from the Materials Project"}, "values": {"conductivity_W_per_m_K": null}, "ground_state": {"method": "r²SCAN+rVV10", "program": "dft", "energy_above_hull_meV_per_atom": 0, "magnetic_order": "none"}, "notes_on_the_results": {"notes": ["The conductivity isn't settled, since in displacements as large as thermal motion's at 600 K the cubic forces are 31.1% of the harmonic ones, and we trust force constants of the lattice at rest only up to 30%. The fitted force constants give no imaginary phonon.", "Its phonons' widths are on average 10.0% of their frequencies, where we trust this perturbation theory only up to 8%. Without four-phonon scattering, whose calculated rates are unsure once they are so high, the mean width would be 6.2%. The solution itself came to 0.33 W/(m K), as a mean over directions. That and the figures below may be far off, and count as no values. In our tests, crystals that were too anharmonic mostly came out at 0.4 to 0.9 times their measured conductivities, but CuI at 4 times. The force constants were fitted to the forces in 56 randomly displaced supercells, with Born charges found by perturbation theory with r²SCAN.", "The heat capacity is 1.25 MJ/(m³ K). In displacements as large as classical thermal motion's, the cubic forces are 31% of the harmonic ones. The strongest bonds set that figure, which says little of a loosely held atom. Over all the modes, most of which carry little heat, the phonons' widths are on average 10.0% of their frequencies, and would be 6.2% without four-phonon scattering. Four-phonon collisions make 21% of the scattering of those that carry the heat.", "Half of the heat is carried by phonons below 24 cm⁻¹, and nine tenths below 43, in a spectrum that reaches 232 and whose widest gap runs from 125 to 184. Half is carried by free paths of over 5.8 nm, in modes that hold 1.5% of the heat capacity. Half is carried by phonons that are faster than 1.3 km/s, and half by those that live longer than 3.9 ps. These medians follow whichever modes still carry the heat, so more scattering can raise them.", "By frequency, in steps of 10 cm⁻¹ from zero, the shares of the heat are 9, 27, 30, 23, 5 and 3%, with 4% above 60. By branch, counted from the lowest at each wavevector, the first 6 carry 29, 30, 32, 1, 2 and 0%, and the other 21 together 6%.", "These are the 8 modes with the largest shares of the heat on this mesh of 1,331 wavevectors, each with its number of equivalent wavevectors, its frequency, speed and lifetime, and their joint share: branch 3 at q = (1/11, 1/11, 1/11), ×8, 12 cm⁻¹, 2.4 km/s, 13 ps, 4.6%; branch 3 at q = (3/11, 1/11, 1/11), ×24, 21 cm⁻¹, 2.1 km/s, 6.6 ps, 4.0%; branch 3 at q = (2/11, 0, 0), ×6, 12 cm⁻¹, 2.1 km/s, 18 ps, 3.5%; branch 1 at q = (1/11, 1/11, 1/11), ×8, 6 cm⁻¹, 1.2 km/s, 26 ps, 2.3%; branch 2 at q = (1/11, 1/11, 1/11), ×8, 6 cm⁻¹, 1.2 km/s, 26 ps, 2.3%; branch 1 at q = (3/11, 1/11, 1/11), ×24, 12 cm⁻¹, 1.4 km/s, 8.3 ps, 2.2%; branch 3 at q = (2/11, 2/11, 0), ×12, 18 cm⁻¹, 2.2 km/s, 5.9 ps, 2.0%; branch 1 at q = (5/11, 3/11, 1/11), ×48, 20 cm⁻¹, 1.2 km/s, 5.5 ps, 1.9%. The modes nearest Γ also stand for the longer waves that the mesh misses, so their shares, and those of the lowest frequencies, depend on the mesh. The four-phonon rates are sampled at random, so the lifetime and share of a mode that is scattered mostly that way can be far off.", "It would be 29% higher without four-phonon scattering, the same with one isotope of each element, and 1% lower by relaxation times, which treat every collision as resisting the flow. Tunnelling between modes gives 26% of it, or 0.09 W/(m K), which is left out of the shares of the heat above. Our own correction for the longest sound waves, which phono3py's mesh samples poorly, gives 6% of the conductivity. In grains of 100 nm, whose walls scatter every phonon, it is 0.31 W/(m K), or 94% as much. That includes 0.09 W/(m K) of tunnelling, which was calculated again with the walls' scattering added to the modes' widths. Of the heat in those grains, tunnelling aside, half is carried below 26 cm⁻¹ and nine tenths below 44, and the lowest three branches carry 89%. Tunnelling isn't calculated again for the mean values without four-phonon scattering and with one isotope of each element, but is held at 0.09 W/(m K).", "By the fitted force constants, the lowest optical mode at Γ is 50 cm⁻¹, with 100% of its kinetic energy on Br; and the lowest mode of the waves that double the cell, at L, is 25 cm⁻¹, moving the atoms mostly across the wavevector, with 54% of its kinetic energy on Br, 24% on Pt and 22% on Cs. Under 40 cm⁻¹ the fit can be off by tens of cm⁻¹, and can hide a weak instability. A mode can be low because its atoms are heavy, so these shares needn't show which atom is held most loosely.", "At 600 K its phonons are strongly damped. Heat then also shifts their frequencies, which is left out, and can change the value by a third or more.", "A separate calculation of its harmonic spectrum, by frozen waves, found no imaginary mode at its own wavevectors."]}, "run_times": {"this_property": ["Drawing of randomly displaced supercells: 1 s on 4 vCPUs (AMD EPYC).", "r²SCAN+rVV10 single point, 60 runs: from 7 s (27 atoms, 18 k-points) to 19 s (36 atoms, 12 k-points) on 16 vCPUs (AMD EPYC), summing to 13 min.", "r²SCAN DFPT permittivity and Born charges with their ground state (9 atoms, 5×5×5 k-mesh, further k-points of its own for the field's response): 10 s on 16 vCPUs (AMD EPYC).", "phono3py and FourPhonon, phonon Boltzmann transport with three-phonon scattering and randomly sampled four-phonon processes, after a fit of force constants to given forces (9 atoms, 1,331 three-phonon q-points): 54 s on 16 vCPUs (AMD EPYC).", "Together these used 3.7 vCPU-hours."]}}